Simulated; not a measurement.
{"formula": "Ce3Al", "space_group": "P2_1/m", "property": "magnetic ground state among collinear orders", "method": {"name": "r²SCAN", "program": "dft", "known_error": "On compounds of Ce, Yb and the actinides in our tests, it told rightly whether a magnet has a net moment or is an antiferromagnet in 29 of 41, and gave moments to 30 of 43 that have no magnetic order."}, "notes": ["The moments are spins alone, and a site's is that within a sphere whose radius is about 0.4 of its atom's shortest bond.", "A label such as Ce1 counts that element's sites, in the structure's order.", "The polarisation is averaged over about 0.1 eV.", "A real form can lie above another if it is made at high pressure or temperature. DFT can also misrank two forms, as r²SCAN puts rutile above anatase, and hcp Co above bcc.", "r²SCAN leaves the 4f electron of trivalent Ce at the Fermi level, which can make an insulator a metal. A partly filled 4f shell has several states in r²SCAN, and a calculation can end in one that is up to 0.1 eV per atom above the lowest.", "r²SCAN can give a metal moments that are too large, or that the real one lacks, and can choose the wrong order.", "The moment on Ce is the spin alone, without the orbital moment, which opposes the spin and is usually larger."], "caution": "Some of these results are doubtful; see the notes after them.", "values": {"magnetic_order": "ferromagnetic", "kind_of_order_is_decided_in_this_method": false, "net_moment_μB_per_formula_unit": 2.87, "magnetisation_T": 0.32, "site_moments_μB": {"Ce1": 0.94, "Ce2": 0.71, "Ce3": 0.93, "Ce4": 0.54, "Ce5": 0.69, "Ce6": 0.93, "Al1": -0.05, "Al2": -0.05}, "spin_polarisation_at_fermi_level_percent": 38, "list_of_orders": [{"order": "parallel spins", "energy_meV_per_magnetic_atom": 0}, {"order": "spins opposed in none of the Ce4–Ce5 pairs at 2.77 Å, none of the Ce2–Ce4 pairs at 2.82 Å, none of the Ce3–Ce6 pairs at 3.06 Å and all of the Ce2–Ce5 pairs at 3.62 Å", "energy_meV_per_magnetic_atom": 3.3}, {"order": "spins opposed in none of the Ce4–Ce5 pairs at 2.77 Å, all of the Ce2–Ce4 pairs at 2.82 Å, none of the Ce3–Ce6 pairs at 3.06 Å and all of the Ce2–Ce5 pairs at 3.62 Å", "energy_meV_per_magnetic_atom": 4.7}, {"order": "spins opposed in all of the Ce4–Ce5 pairs at 2.77 Å, none of the Ce2–Ce4 pairs at 2.82 Å, all of the Ce3–Ce6 pairs at 3.06 Å and none of the Ce2–Ce5 pairs at 3.62 Å", "energy_meV_per_magnetic_atom": 12.7}]}, "structure": {"cell": {"a": 6.755, "b": 5.264, "c": 11.866, "beta": 88.92}, "sites": [["Ce", "2e", -0.013, 0.25, 0.1747], ["Ce", "2e", 0.2429, 0.25, 0.8952], ["Ce", "2e", 0.2274, 0.25, 0.4236], ["Ce", "2e", 0.4977, 0.25, 0.7044], ["Ce", "2e", 0.7246, 0.25, 0.8962], ["Ce", "2e", 0.7748, 0.25, 0.4274], ["Al", "2e", -0.0047, 0.25, 0.6673], ["Al", "2e", 0.501, 0.25, 0.1561]], "relaxed_in": "r²SCAN", "starting_structure": "a measured one from the Crystallography Open Database"}, "ground_state": {"method": "r²SCAN", "program": "dft", "energy_above_hull_meV_per_atom": 11}, "notes_on_the_results": {"notes": ["By their coarse meshes of k-points, the list's energies can be several meV off.", "The crystal's relaxation moved far from the starting structure.", "Its volume ends 7% smaller than in the measured structure from which it began, which is beyond the usual error.", "The crystal lies 11 meV per atom above another structure of this formula, one from the Materials Project in space group Pm-3m.", "The magnetic order is undecided, since the lowest states are too close to rank with confidence. One of them has opposed spins and no net moment, and the values are for another.", "This is the lowest state found from 48 collinear starts. The list's distances and energies, per Ce, are from rougher runs with fewer k-points, on the structure relaxed from parallel spins. With the two compared states relaxed and with the full k-points, the best other state lies 1.1 meV per Ce higher. The list leaves out further states, from +5.8 up."]}}